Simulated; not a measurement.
{"formula": "V4Cr3Pt", "space_group": "P4/mmm", "property": "optical response and colour of a metal", "method": {"name": "r²SCAN", "program": "dft", "known_error": "In our tests on 21 metals, its reflectance near 633 nm missed the measured one by 4 percentage points in the median, but by 19 to 28 in copper, TiN and AuAl₂, and in an earlier test by 38 in VN."}, "notes": ["The spectrum is that of independent particles, without local fields or spin–orbit coupling. The free electrons' damping isn't calculated, but taken as 0.1 eV. The transitions between bands are smeared by 0.1 eV, and their lifetimes, which would smooth peaks and dips, are left out.", "A reflectance is a flat surface's at normal incidence, and the colour is that of its mirror reflection in daylight. They and ε are means over polarisations. The film is free-standing and has that mean ε, and the sunlight is AM1.5G. The sphere is far smaller than the wavelength, and a value for a range is a mean over photon energy. The dip is the lowest clear local minimum from 390 to 750 nm, and its place is only rough.", "These are the figures of the magnetic order that is given, and can change much with that order. The plasma energy and colour can be far off if the moments are false.", "The lowest plasmon is taken as the first energy at which ε₁ rises through zero with an ε₂ under 2, or under 5 if that zero is sharp. The strongest peak of energy loss can lie far higher. Over 8 eV ε₁ often grazes zero, so the plasmon can be many eV wide, and another zero could have counted. Its energy hasn't been tested against measurement.", "The remaining notes are on the crystal's structure and ground state.", "r²SCAN puts the magnetic metals Cr, Fe and Co too low in energy beside many of their compounds, so one that has been made can seem unstable, most of all where that element is among its competing phases.", "r²SCAN can give a metal moments that are too large, or that the real one lacks, and can choose the wrong order."], "structure": {"cell": {"a": 4.21, "c": 5.973}, "sites": [["V", "4i", 0, 0.5, 0.239], ["Cr", "1a", 0, 0, 0], ["Cr", "1b", 0, 0, 0.5], ["Cr", "1c", 0.5, 0.5, 0], ["Pt", "1d", 0.5, 0.5, 0.5]], "relaxed_in": "r²SCAN", "starting_structure": "a calculated one from the Alexandria database"}, "values": {"unscreened_plasma_energy_of_free_electrons_eV": 3.26, "least_unscreened_plasma_energy_over_polarisations_eV": 3.19, "polarisation_of_plasmon_and_onset": "none, as they are those of the mean ε", "lowest_plasmon_eV": 14.17, "interband_onset_eV": null, "reflectance_percent": {"450 nm": 59, "550 nm": 57, "633 nm": 54, "650 nm": 55}, "permittivity_at_633_nm": {"ε1": 10, "ε2": 27}, "dip_in_reflectance": {"wavelength_nm": 630, "reflectance_percent": 54}, "interband_ε2": {"0.5 eV": 69, "0.75 eV": 44, "1 eV": 38, "1.25 eV": 32, "1.5 eV": 31, "2 eV": 27, "3 eV": 28, "5 eV": 8.9}, "colour_CIELAB": {"L*": 80, "a*": 0, "b*": -3, "C*": 3}, "sunlight_absorbed_by_an_opaque_piece_percent": 41, "daylight_through_a_10_nm_film_percent": 14, "width_of_hyperbolic_range_eV": 0.0, "absorption_of_a_small_sphere_in_water_um2_per_um3": {"400 to 700 nm": 8.1, "700 to 1350 nm": 3.9}, "mean_interband_ε2_from_800_to_2500_nm": 40}, "ground_state": {"method": "r²SCAN", "program": "dft", "energy_above_hull_meV_per_atom": 85, "magnetic_order": "ferrimagnetic"}, "notes_on_the_results": {"notes": ["The free electrons' plasma energy is 3.26 eV (3.2 across c and 3.4 along c). The mean ε₁ first rises through zero at 0.83 eV, but with an ε₂ of 42 that is too damped to count as a plasmon. The lowest zero that is sharp, or has little loss, is the plasmon at 14.17 eV.", "The mean ε₂ of the transitions between bands is already over 1 at 0.3 eV, the lowest energy that is looked at, so no onset is given. A clear window, in which it stays under 1 just above the plasmon, is looked for only where the plasmon lies under 5 eV.", "The absorption of a small sphere of it in water has no strong, clear peak between 0.5 and 5 eV, but rises to 43 μm² per μm³ by 5 eV. The sphere's plasmon needs ε₁ near −3.5 and a small ε₂.", "From 2.81 eV to 3.05 eV, ε₁ is negative for one polarisation and positive for another, and that is the widest of several such stretches. But to count as hyperbolic it has to be larger in size than ε₂ in both, and no such range is 0.05 eV wide. Within that stretch it comes nearest at 2.97 eV, where ε is −2.0 + 28i across c and 2.1 + 30i along c."]}, "run_times": {"this_property": ["r²SCAN single point with independent-particle optics (8 atoms, 810 k-points, 405-point k-mesh for the optics, 132 bands, k·p interpolation between the k-points, spin-polarised): 1.8 min on 4 vCPUs (AMD EPYC)."]}}